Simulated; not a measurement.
{"formula": "Rb2PdF6", "space_group": "Fm-3m", "property": "point defect", "of": {"defect": "O on F's site"}, "method": {"name": "r²SCAN supercell at one k-point, searched from several starting structures in PBEsol, corrected for its size, and set against HSE06's band edges", "program": "VASP 6.6.1, with our DFT code for the band edges and the permittivity, and pydefect 0.10.1 for the correction", "known_error": "Twenty-four acceptors' levels were 0.26 eV from measured ones on average, and mostly too deep; formation energies were 0.5 eV off for Schottky and Frenkel pairs, nearly all in halides, and a like calculation of neutral oxygen vacancies was 0.8 eV off."}, "notes": ["Charges from +1 to −1 were calculated, in a supercell of 54 atoms whose images lie 10.5 Å apart. There, at one mean-value k-point, away from Γ, VASP relaxed ten defect structures with PBEsol, and then, with r²SCAN, the best at each charge that the defect held. A relaxation stops, often at its first step in the second functional, once it is predicted to gain under 4 meV more in the first or 8 meV in the second, and that gain is counted. One that runs out of steps may have up to 50 meV left. The size correction (after Kumagai and Oba) uses a static permittivity of 4.9.", "Each charge's spin was chosen at a k-point that splits degenerate levels, and in PBEsol unless another came close there, so a higher one may be the true one. Only the nearest neighbours are listed, so longer bonds may be left out.", "The remaining notes are on the crystal's structure and ground state.", "In our tests on compounds of Rh, Ir, Pd, Pt or Au with oxygen or a halogen, the gap in r²SCAN was typically 30 to 50% narrower than HSE06's, which may itself be too wide."], "caution": "Some of these results are doubtful; see the notes after them.", "values": {"stable_charges": null, "transition_levels": null, "formation_energy_with_fermi_level_at_valence_band_top_eV": null, "formation_energy_with_fermi_level_in_mid_gap_eV": null}, "structure": {"cell": {"a": 8.538}, "sites": [["Rb", "8c", 0.25, 0.25, 0.25], ["Pd", "4a", 0, 0, 0], ["F", "24e", 0.2246, 0, 0]], "relaxed_in": "r²SCAN", "starting_structure": "a calculated one from the Materials Project"}, "ground_state": {"method": "r²SCAN", "program": "our DFT code", "energy_above_hull_meV_per_atom": 0, "magnetic_order": "none"}, "notes_on_the_results": {"notes": ["The band edges are HSE06's, by our DFT code, 4.6 eV apart. Aligned by the mean electrostatic potential, HSE06's valence-band top lies 1.32 eV below r²SCAN's, and its conduction-band bottom 0.54 eV above r²SCAN's, whose gap is 2.75 eV with the supercell's settings. Unless it is said below, a deep level stays put while those edges move, so its depth changes by that edge's shift.", "The defect's levels aren't settled, since at a charge of −1 a run didn't finish or didn't settle.", "The study goes on without counting those runs of the defect, so none of the numbers below is settled. As the Fermi level rises through the gap, the defect's charge goes from +1 to 0, then −1. (+1/0) lies 1.26 eV above the valence-band top and 3.35 eV below the conduction-band bottom. (0/−1) lies 4.14 eV above the valence-band top and 0.47 eV below the conduction-band bottom.", "At a charge of −1, it has 1 Pd at 1.89 Å, where F had 1 Pd at 1.92 Å. At a charge of 0, with one unpaired electron and 86% of the atoms' spin on one O, it has 1 Pd at 1.87 Å, where F had 1 Pd at 1.92 Å. At a charge of +1, with two unpaired electrons and 54% of the atoms' spin on one O, it has 1 Pd at 1.80 Å, where F had 1 Pd at 1.92 Å.", "Formation energy, not settled: 1.92 eV with the Fermi level in mid-gap (0.66 eV at the valence-band top and 1.44 eV at the conduction-band bottom), under the conditions of growth that favour the defect most, with chemical potentials, counted from the elements at 0 K, of −1.10 eV for O and −2.21 eV for F, in equilibrium with O₂ gas at 1000 K and 1 bar and solid Rb₂PdF₄ from OQMD.", "At a charge of −1 the defect can capture a hole from the valence-band top, which frees 4.14 eV. Its luminescence isn't settled, since its levels aren't, so these numbers are only for information. The atoms then move, by 3.5 amu^½ Å in mass-weighted distance, and give 0.79 eV to phonons, so the emission peaks at 3.35 eV. Of that relaxation, 0.46 eV is the correction for the cell's size, mostly for the ions' polarisation beyond it. The motion and its forces are only those within the cell. By the forces that set off that motion, the phonons' mean energy is 36 meV, and so the Huang–Rhys factor is 22. That makes the band 0.40 eV wide at half its height in the cold, and 0.51 eV at 300 K. The two states' parabolas cross 3.6 eV up, which is the classical barrier to capture without light. Any error in HSE06's gap passes into these energies.", "At a charge of −1 at least one starting structure didn't settle, or rearranged the whole cell, and is left out.", "Another form of this crystal is 2 meV per atom lower, so this one may be unstable to a distortion that this supercell can't hold."]}, "run_times": {"this_property": ["Our DFT code, r²SCAN single point (9 atoms, 4×4×4 k-mesh): 6 s on 4 vCPUs (AMD EPYC).", "Our DFT code, HSE06 single point (9 atoms, 4×4×4 k-mesh): 11 s on 16 vCPUs (AMD EPYC).", "Our DFT code, r²SCAN single point with band energies (9 atoms, 5×5×5 k-mesh, bands at 4 k-points): 7 s on 4 vCPUs (AMD EPYC).", "Our DFT code, r²SCAN DFPT Γ-point phonons, permittivity and Born charges with their ground state (9 atoms, 5×5×5 k-mesh, further k-points of its own for the field's response): 17 s on 16 vCPUs (AMD EPYC).", "pydefect, finite-size charge corrections, 9 runs: 2 s each on 4 vCPUs (AMD EPYC), summing to 18 s.", "Its runs, timed or not, include those on the perfect crystal, and any on an element, but not those behind its hull of competing phases."]}}